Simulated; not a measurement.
{"series": "Substitutional Ni at the perfect screw dislocation (glide set) in diamond-cubic elements", "what_changes": "the host", "about": "These values are gathered from the members' own records, and the series may have further members that aren't given here. A pair of members is compared in the methods that have both. The methods disagree on it if two put it in opposite orders, each by more than any stated margin, and it's otherwise too close to tell if one is within that margin. Signs are counted likewise. A percentage is null where the mean size is within the margin. Agreement between methods doesn't show that they're right.", "quantities": [{"quantity": "the binding energy at the best place found, with the Fermi level at mid-gap unless a note says otherwise, in eV (positive for attraction)", "methods_and_checks": ["Plane-wave PAW DFT, on periodic arrays of dislocations 1 to 4 nm apart. r²SCAN relaxed the structures, and the other methods are single points. This kind of calculation missed its small check against measurements. In Si, r²SCAN binds neutral O 44% and neutral B 90% more strongly than measured, and neutral Au 53% more weakly, though measurements average over sites. A weaker check of sites, mostly against images of nitride alloys, passed with 9 of 10: in eight cases in GaN, AlN and diamond (four from one experiment) r²SCAN puts the solute on the observed side of the core, as its size alone would, and in GaN it picks the dislocation that gathers more Al, but not the one that gathers more Mg. Binding energies in other hosts, and the charge levels, are unchecked."], "members": [{"member": "Si", "note": "Its charge is 0 at the core and −1 in the perfect crystal.", "r²SCAN": 1.52, "HSE06": 1.72, "dielectric-dependent r²SCAN hybrid": 1.55}, {"member": "Ge", "note": "Its charge is −1 at the core and −1 in the perfect crystal. Its Fermi level is 48% of the way up the gap. In r²SCAN the clean cell would itself take up charge at that Fermi level, so the neutral line isn't the true reference there. Its record lists other doubts.", "r²SCAN": 0.95, "HSE06": 1.09, "dielectric-dependent r²SCAN hybrid": 0.96}], "agreement": {"margin": 0.03, "all methods": {"on_each_member's_sign": {"agree": 2, "disagree": 0}, "on_each_pair's_order": {"agree": 1, "disagree": 0}}, "HSE06 against r²SCAN": {"on_each_member's_sign": {"agree": 2, "disagree": 0}, "on_each_pair's_order": {"agree": 1, "disagree": 0}, "mean_difference": 0.17, "mean_absolute_difference_as_percent_of_the_mean_size": 13.8, "mean_absolute_difference_in_changes_between_members_as_percent_of_their_mean_size": 10.5}, "dielectric-dependent r²SCAN hybrid against r²SCAN": {"on_each_member's_sign": {"agree": 2, "disagree": 0}, "on_each_pair's_order": {"agree": 1, "disagree": 0}, "mean_difference": 0.02, "mean_absolute_difference_as_percent_of_the_mean_size": 1.6, "mean_absolute_difference_in_changes_between_members_as_percent_of_their_mean_size": 3.5}}}]}